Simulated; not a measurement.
{"formula": "Y2MgRu3", "space_group": "P6_3/mmc", "property": "optical response and colour of a metal", "method": {"name": "r²SCAN", "program": "dft", "known_error": "In our tests on 21 metals, its reflectance near 633 nm missed the measured one by 4 percentage points in the median, but by 19 to 28 in copper, TiN and AuAl₂, and in an earlier test by 38 in VN."}, "notes": ["The spectrum is that of independent particles, without local fields or spin–orbit coupling. The free electrons' damping isn't calculated, but taken as 0.1 eV. The transitions between bands are smeared by 0.1 eV, and their lifetimes, which would smooth peaks and dips, are left out.", "A reflectance is a flat surface's at normal incidence, and the colour is that of its mirror reflection in daylight. They and ε are means over polarisations. The film is free-standing and has that mean ε, and the sunlight is AM1.5G. The sphere is far smaller than the wavelength, and a value for a range is a mean over photon energy.", "These are the figures of the magnetic order that is given, and can change much with that order. The plasma energy and colour can be far off if the moments are false.", "The lowest plasmon is taken as the first energy at which ε₁ rises through zero with an ε₂ under 2, or under 5 if that zero is sharp. The strongest peak of energy loss can lie far higher. Over 8 eV ε₁ often grazes zero, so the plasmon can be many eV wide, and another zero could have counted. Its energy hasn't been tested against measurement.", "The remaining notes are on the crystal's structure and ground state.", "r²SCAN can give a metal moments that are too large, or that the real one lacks, and can choose the wrong order."], "caution": "The crystal's structure or ground state is in some doubt; see the notes after the results.", "structure": {"cell": {"a": 5.409, "c": 8.843}, "sites": [["Y", "4f", "1/3", "2/3", 0.071], ["Mg", "2a", 0, 0, 0], ["Ru", "6h", 0.8286, 0.6572, 0.25]], "relaxed_in": "r²SCAN", "starting_structure": "a calculated one from the Open Quantum Materials Database"}, "values": {"unscreened_plasma_energy_of_free_electrons_eV": 4.04, "least_unscreened_plasma_energy_over_polarisations_eV": 3.04, "polarisation_of_plasmon_and_onset": "across c", "lowest_plasmon_eV": 8.52, "interband_onset_eV": null, "reflectance_percent": {"450 nm": 59, "550 nm": 60, "633 nm": 60, "650 nm": 60}, "permittivity_at_633_nm": {"ε1": -2.7, "ε2": 23}, "interband_ε2": {"0.5 eV": 55, "0.75 eV": 51, "1 eV": 42, "1.25 eV": 36, "1.5 eV": 31, "2 eV": 22, "3 eV": 16, "5 eV": 7.2}, "plasmonic_quality_−ε1/ε2_at_633_nm": 0.12, "colour_CIELAB": {"L*": 82, "a*": 0, "b*": 0, "C*": 0}, "sunlight_absorbed_by_an_opaque_piece_percent": 38, "daylight_through_a_10_nm_film_percent": 19, "width_of_hyperbolic_range_eV": 0.0, "absorption_of_a_small_sphere_in_water_um2_per_um3": {"400 to 700 nm": 13, "700 to 1350 nm": 3.9}, "mean_interband_ε2_from_800_to_2500_nm": 42}, "ground_state": {"method": "r²SCAN", "program": "dft", "energy_above_hull_meV_per_atom": 54, "magnetic_order": "ferromagnetic", "kind_of_order_is_decided_in_this_method": false}, "notes_on_the_results": {"notes": ["The free electrons' plasma energy is 4.04 eV (4.5 across c and 3.0 along c). The plasmon is given for light polarised across c, where the crystal conducts best. With the transitions between bands, the lowest plasmon lies at 8.52 eV, where that polarisation's ε₁ rises through zero and ε₂, with the free electrons' part, is 1.8.", "For light polarised across c, the ε₂ of the transitions between bands is already over 1 at 0.3 eV, the lowest energy that is looked at, so no onset is given. A clear window, in which it stays under 1 just above the plasmon, is looked for only where the plasmon lies under 5 eV.", "At 633 nm, by axis, ε is −9.7 + 24i across c and 12 + 21i along c. Depending on the polarisation, it reflects 65% across c and 49% along c, a contrast of 16 points.", "The absorption of a small sphere of it in water has no strong, clear peak between 0.5 and 5 eV, but rises to 74 μm² per μm³ by 5 eV. The sphere's plasmon needs ε₁ near −3.5 and a small ε₂.", "From 0.91 eV to 2.70 eV, ε₁ is negative for one polarisation and positive for another, and that is the widest of several such stretches. But to count as hyperbolic it has to be larger in size than ε₂ in both, and no such range is 0.05 eV wide. Within that stretch it comes nearest at 1.88 eV, where ε is −11 + 25i across c and 10 + 20i along c.", "The remaining notes are on the crystal's structure and ground state.", "The magnetic order is undecided, since the lowest states are too close to rank with confidence.", "The ground state leaves out spin–orbit coupling, which is strong on Ru, and can change or remove the moments, and with them the order and any gap."]}, "run_times": {"this_property": ["r²SCAN single point with independent-particle optics (12 atoms, 486 k-points, 200 bands, k·p interpolation between the k-points, spin-polarised): 81 s on 16 vCPUs (AMD EPYC)."]}}